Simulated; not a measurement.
{"formula": "La3Ir2Ge4", "space_group": "C2/m", "property": "plasma frequency and Fermi velocity", "method": {"name": "r²SCAN", "program": "The DFT code and BoltzTraP2 26.3.1", "known_error": "In our tests on 28 metals, its plasma frequencies missed the measured ones by 13% in the median and were mostly too high, most of all in the magnets Fe and FeSn, at 1.7 and 2.6 times the measured."}, "notes": ["BoltzTraP2 interpolated the bands from 757 irreducible k-points. The sums over the Fermi surface are at 300 K, without spin–orbit coupling. The plasma frequency is Drude's, unscreened. All electrons are taken to have one mean free path λ, which isn't calculated. Correlations that make electrons heavier are left out."], "values": {"plasma_frequency_eV": 2.77, "rms_fermi_velocity_1e5_m_per_s": 3.48, "resistivity_times_mean_free_path_1e-16_ohm_m2": 24.3, "lowest_plasma_frequency_eV": 1.92, "highest_plasma_frequency_eV": 3.39, "resistivity_times_mean_free_path_along_best_axis_1e-16_ohm_m2": 17.0, "resistivity_times_mean_free_path_along_worst_axis_1e-16_ohm_m2": 42.3}, "structure": {"cell": {"a": 11.613, "b": 4.246, "c": 8.547, "beta": 100.85}, "sites": [["La", "2a", 0, 0, 0], ["La", "4i", 0.3327, 0, 0.3457], ["Ir", "4i", 0.3966, 0, 0.7272], ["Ge", "4i", 0.0508, 0, 0.3799], ["Ge", "4i", 0.2663, 0, 0.9196]], "relaxed_in": "r²SCAN", "starting_structure": "a calculated one from the Alexandria database"}, "ground_state": {"method": "r²SCAN", "program": "dft", "energy_above_hull_meV_per_atom": 16, "magnetic_order": "none"}, "notes_on_the_results": {"notes": ["The plasma frequency is 3.39 eV along b, 2.79 at 18° from c and 1.92 at 18° from the normal to the bc plane, with a root mean square of 2.77. On their own k-mesh, these sums have 0.56 states per eV and atom at the Fermi level.", "The resistivity times λ is 17.0 × 10⁻¹⁶ Ω m² along b, 24.4 at 16° from c and 42.3 at 16° from the normal to the bc plane, with a harmonic mean of 24.3."]}, "run_times": {"this_property": ["r²SCAN single point with band energies, 5 runs (9 atoms, 225 k-points): from 10 s (bands at 112 k-points) to 30 s (bands at 757 k-points) on 16 vCPUs, summing to 95 s.", "BoltzTraP2, band interpolation and Boltzmann transport, 3 runs (9 atoms): from 3 s (5 bands, 112 irreducible k-points) to 5 s (6 bands, 757 irreducible k-points) on 4 vCPUs (AMD EPYC), summing to 12 s.", "Together these used 26 vCPU-minutes."]}}